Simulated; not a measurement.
{"formula": "NiPt3O8", "space_group": "R-3m", "property": "band gap under pressure", "method": {"name": "r²SCAN+rVV10, from cells of slightly less and more volume with the shape and atoms relaxed, at 0 K", "program": "dft", "known_error": "In our tests of r²SCAN on nine mostly stiff crystals without moments, the gap's dE/d ln V was on average 1.0 eV from the measured one and its dE/dP 7 meV per GPa, though a soft crystal's error per GPa can be many times that."}, "notes": ["Its molecules, chains or layers are only weakly bound to one another, so the modulus, and any slope per GPa, is rough.", "The slopes leave out spin–orbit coupling, which can change them."], "caution": "Some of these results are doubtful; see the notes after them.", "values": {"gap_slope_with_pressure_meV_per_GPa": -12.9, "gap_slope_with_log_volume_eV": 0.72, "least_direct_gap_slope_with_log_volume_eV": 0.72, "hydrostatic_bulk_modulus_GPa": 55.5}, "structure": {"cell": {"a": 6.069, "c": 12.783}, "sites": [["Ni", "3a", 0, 0, 0], ["Pt", "9e", 0.5, 0, 0], ["O", "6c", 0, 0, 0.2568], ["O", "18h", 0.1748, 0.8252, 0.5941]], "relaxed_in": "r²SCAN+rVV10", "starting_structure": "a calculated one from the Alexandria database"}, "ground_state": {"method": "r²SCAN+rVV10", "program": "dft", "energy_above_hull_meV_per_atom": 84, "band_gap_eV": 0.83, "band_gap_with_spin_orbit_eV": 0.8, "magnetic_order": "none"}, "notes_on_the_results": {"notes": ["With 2% less and more volume (steps of 0.02 in ln V), and the shape and atoms relaxed, the pressure changes by +1.26 and −0.96 GPa, which is a bulk modulus of 55.5 GPa. Each 1% of volume changes a by 0.05% and c by 0.90%.", "The r²SCAN+rVV10 gap changes by −13 meV when squeezed and by +15 meV when stretched, so dE/d ln V is 0.72 eV and dE/dP is −12.9 meV per GPa.", "The gap stays direct, so the least direct gap has nearly the same slope.", "A slope of under 1 eV in the volume is within the method's error, so even its sign is unsure.", "The remaining notes are on the crystal's structure and ground state.", "In our tests on compounds of Rh, Ir, Pd, Pt or Au with oxygen or a halogen, so narrow a gap in r²SCAN+rVV10 was typically 45 to 65% narrower than HSE06's, which may itself be too wide."]}, "run_times": {"this_property": ["r²SCAN+rVV10 relaxation in a fixed cell, 5 runs (12 atoms, 7×7×7 k-mesh): from 6 s (1 step) to 14 s (5 steps) on 16 vCPUs, summing to 49 s.", "r²SCAN+rVV10 single point with band energies, 3 runs (12 atoms, 175 k-points, bands at 44 k-points): 11 to 12 s each on 4 vCPUs (AMD EPYC), summing to 34 s.", "Together these used 15 vCPU-minutes."]}}